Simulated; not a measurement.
{"material": "amorphous In₄₃Zn₃₉Sn₁₈ oxide", "nominal_atomic_percent": {"In": 17.95, "O": 58.25, "Sn": 7.52, "Zn": 16.28}, "how_its_cells_were_made": "The learned potential PET-MAD-S 1.6 cooled 6 melts of about 100 atoms (starting temperature 2800 to 3400 K) at 61 to 210 K/ps, with its pressure corrected to DFT's, to 45% of their starting temperature, and then to 300 K in a few ps. VASP, in r²SCAN+rVV10 without spin, then relaxed each glass's atoms and volume at 0 K. Springs kept the hot anions from pairing. So fast a quench leaves more disorder than a real glass has, and the composition may really crystallise or unmix.", "cells": 6, "density": {"method": "The volume that VASP's r²SCAN+rVV10 gave after the learned potential's quench.", "known_error": "It was 4% from the measured density (root mean square) in 45 oxide glasses and dense films.", "g_per_cm3": 6.41}, "thermal_conductivity": {"method": "Calculated by the harmonic theory of Allen and Feldman, in r²SCAN+rVV10 without spin, by our plane-wave PAW DFT code. That relaxed each cell's atoms again at its volume, to 0.003 eV/Å, and found its force constants by perturbation theory, at 500 eV and Γ. They were interpolated to 4×4×4 wavevectors, with the long-ranged forces of the Born charges. A mode's diffusivity sums its couplings to the others by the heat flux, and we gave that sum's delta function a Gaussian's standard deviation of 0.94 to 1 meV, which is four spacings of the lower half of the modes. The modes have Bose–Einstein statistics, and the structure is frozen at every temperature. Anharmonicity, the long free paths of sound waves, any electrons' heat and a film's interfaces are left out.", "known_error": "It usually reads low, and it failed its check on films. For about 55 bulk oxide glasses at room temperature, it gave a median 0.8 of the measured value, and 0.65 to 1.1 for eight in ten. About a quarter of those were measured as diffusivities, which we multiplied by our own heat capacities. For 19 oxide and nitride films the median was 0.8 too, but that range was 0.5 to 1.6, and it predicted the changes between one laboratory's films no better than assuming none. In–Zn and In–Ga–Zn oxides read 0.45 to 0.75, and no oxide of Hf or Zr could be checked. Other temperatures are nearly unchecked, and the cold values can be much lower still, as Si₃N₄'s was at 100 K.", "numerical_tests": "In tests on three to fourteen oxide cells each, other k-points, a higher cutoff or HSE06 moved the value at 300 K by under 2%. Twice the atoms moved Al₂O₃'s by 2%, and SiO₂'s by −1 ± 8%. VASP's force constants, with our own sum, agreed within 3% in two cells.", "cautions": ["Some of these results are doubtful; see the notes after them."], "at_300_k_w_per_m_k": 0.776, "its_standard_error_over_the_cells": 0.01, "by_cell_at_300_k_w_per_m_k": {"1": 0.767, "2": 0.822, "3": 0.767, "4": 0.727, "5": 0.807, "6": 0.766}, "thermal_diffusivity_at_300_k_mm2_per_s": 0.303, "by_temperature_w_per_m_k": {"100 K": 0.445, "150 K": 0.579, "200 K": 0.671, "250 K": 0.733, "300 K": 0.776, "400 K": 0.828, "500 K": 0.855, "600 K": 0.871}, "notes_on_the_results": {"cautions": ["In cell 4, the Bragg reflections are near or over our limit for a glass, so there may be some crystalline order."]}}, "minimum_thermal_conductivity": {"method": "Cahill and Pohl's formula, for comparison, with the speeds of sound from Voigt's averages of VASP's r²SCAN+rVV10 elastic constants. For those a learned potential proposed how the ions follow a strain.", "known_error": "For about 75 oxides and nitrides, the value at 300 K was a median 1.0 times the measured one, and 0.7 to 1.6 for eight in ten. Such cells' Young's moduli average about a fifth under the measured ones, so the speeds are probably a tenth low.", "longitudinal_and_transverse_speeds_km_per_s": [4.98, 2.51], "at_300_k_w_per_m_k": 0.91, "at_high_temperature_w_per_m_k": 1.0}, "thermodynamics": {"method": "Our harmonic sums over the same r²SCAN+rVV10 modes of our DFT code, at constant volume.", "known_error": "They weren't checked against measurements. They leave out anharmonicity, expansion, the glass transition and the configurational entropy.", "heat_capacity_j_per_g_k": {"100 K": 0.183, "150 K": 0.264, "200 K": 0.324, "250 K": 0.368, "300 K": 0.399, "400 K": 0.438, "500 K": 0.459, "600 K": 0.472}, "vibrational_entropy_at_300_k_j_per_k_and_mole_of_atoms": 22.4, "zero_point_energy_mev_per_atom": 60.7}, "vibrations": {"method": "Our sums over the same harmonic r²SCAN+rVV10 modes and Allen–Feldman diffusivities of our DFT code, with the cells pooled. A participation ratio is 1 where all atoms share a mode's energy equally.", "known_error": "They weren't checked against measurements. In four cells of various glasses, VASP's wavenumbers agreed within about 5 cm⁻¹ (root mean square). So small a cell describes the lowest band poorly, and overstates a localised mode's participation ratio.", "columns": ["per cent of the modes", "their mean diffusivity in mm²/s", "per cent of the conductivity at 300 K", "their mean participation ratio at Γ", "per cent of the infrared intensity at Γ, by the Born charges of every cell"], "by_wavenumber_per_cm": {"0 to 50": [2.0, 0.776, 6.4, 0.16, 0.3], "50 to 100": [10.0, 0.445, 18.4, 0.29, 1.3], "100 to 150": [12.8, 0.385, 19.8, 0.32, 2.2], "150 to 200": [9.9, 0.364, 14.2, 0.37, 3.7], "200 to 250": [8.6, 0.274, 8.9, 0.37, 5.5], "250 to 300": [7.2, 0.187, 4.9, 0.33, 8.1], "300 to 350": [6.4, 0.198, 4.3, 0.26, 12.7], "350 to 400": [6.4, 0.215, 4.4, 0.25, 16.3], "400 to 450": [6.5, 0.246, 4.7, 0.26, 15.6], "450 to 500": [6.9, 0.255, 4.8, 0.27, 12.1], "500 to 550": [6.3, 0.234, 3.7, 0.25, 7.5], "550 to 600": [6.1, 0.208, 2.9, 0.22, 6.1], "600 to 650": [5.0, 0.159, 1.7, 0.16, 4.4], "650 to 700": [3.9, 0.098, 0.7, 0.1, 2.9], "700 to 750": [1.7, 0.03, 0.1, 0.04, 1.0], "750 to 800": [0.3, 0.015, 0.0, 0.02, 0.4]}}, "dielectric_response": {"method": "Perturbation theory in r²SCAN+rVV10 by our DFT code, on a shifted 2×2×2 mesh, with the ions' part from the harmonic modes at Γ. One soft mode can dominate that part in a cell, so these are medians over every cell.", "known_error": "These weren't themselves checked against measurements. In 356 oxide cells both constants were a median 2% above those of a method in VASP, whose static constant erred by about 25% against measured oxides. That one was 1.6 to 1.8 times too high for five of nine films with much La or Zr, and only 0.4 to 0.6 of the four highest measured constants, those of Nb₂O₅, SrTa₂O₆, LaLuO₃ and a bismuth borate.", "electronic_dielectric_constant": 4.4, "static_dielectric_constant": 15.0, "mean_born_charges_e": {"In": 3.25, "O": -2.11, "Sn": 3.9, "Zn": 2.16}}, "notes_on_the_results": {"remarks": ["1 of the 6 melts showed Bragg peaks at first, and ended amorphous only when cooled again, faster."]}, "run_times": ["r²SCAN+rVV10 relaxation, perturbation theory with a field and Allen–Feldman sums in our DFT code, 6 runs (98 to 103 atoms): 628 to 935 s each on 16 vCPUs (AMD EPYC, Intel Xeon)."]}